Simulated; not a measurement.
{"material": "amorphous SiO₂/largely crystalline HfO₂ with an oxide layer of 50% Dy and 50% Sn", "family": "dipole layers between amorphous silica and largely crystalline hafnia", "design": {"dopant": "Sn", "codopant": "Dy", "share": 50}, "added_cations_1e14_per_cm2": {"Dy": 3.63, "Sn": 3.63}, "method": "Learned potentials made this structure. NEP89 quenched the two films, and PET-MAD relaxed them, and then, with every mass set to 25 u, melted the middle of the stack at 5000 K, held it at 3200 K for 4.5 ps, cooled it to 1400 K in 9 ps and then to 100 K, and relaxed it. r²SCAN in our DFT code at 500 eV (PAW, Γ point, dipole correction) then relaxed it for up to 12 steps, towards 0.12 eV/Å. Atoms tagged 0 stayed where the potentials put them, and those tagged 2 moved as one body. The undoped stacks' and crystalline oxides' values were calculated beforehand in our DFT code, with the same PAW files. A threshold shift is the vacuum step of a blank, which is the same stack with a layer of HfO₂, less this stack's. The learned potential is poor for open 4f shells, so it melted Y in place of Dy, and only the DFT relaxation tells the two apart. There Dy is trivalent, with its 4f electrons held in the core, so their levels are left out of the gap.", "check_against_measurements": "This method missed its check: for six elements, differences between mean shifts were 0.32 V off, where 0.25 was allowed and predicting no change gives 0.44. That supports a large change's direction, and not its size. The other quantities are unchecked. Measured with Dy alone, in other stacks: about −0.25 V from a 1 nm cap, of which an unknown share reached the interface (Van Elshocht et al., Journal of Vacuum Science and Technology B 27, 209, 2009). No measured shift was compared for Sn.", "limits": "There is no silicon channel, gate metal or fixed charge, and the layer was put at the interface by hand. The potentials have no explicit long-range electrostatics. PET-MAD's energies favour large dipoles more than r²SCAN's do, so it probably exaggerates differences between layers. The slab's free faces can set its gap. The melt's height is fixed by an assumed volume for each oxide, which the added thickness mostly repeats.", "note": "This is one small glass. Its step scatters from glass to glass by 0.6 to 1.2 V, depending on the layer, so only the mean of many is a prediction. A state's shares are as our DFT code divides it among the atoms, and another division would give other shares.", "caution": "Some of these results are doubtful; see the notes after them.", "zero_of_the_shifts": "The blank only adds HfO₂ to HfO₂, which should shift nothing, yet its vacuum step lies 0.26 ± 0.05 V from that of the stack with no layer, for an unknown cause. So the zero of these shifts is unsure by about that much, and those from the blank were mostly more negative than the measured ones. This layer's mean shift is negative from the blank and positive from the stack with no layer, so the calculation doesn't show which way it moves a threshold.", "threshold_shift_of_all_cells_V": {"mean": -0.231, "standard_error": 0.069, "cells": 121, "mean_from_the_stack_with_no_layer": 0.03}, "r2SCAN": {"vacuum_step_hafnia_less_silica_eV": -1.222, "slab_gap_eV": 3.548, "highest_filled_state_shares": {"Si": 0.0, "O": 0.96, "Hf": 0.04, "Dy": 0.0, "Sn": 0.0}, "lowest_empty_state_shares": {"Si": 0.02, "O": 0.6, "Hf": 0.06, "Dy": 0.02, "Sn": 0.3}, "threshold_shift_V": -0.383, "largest_force_left_eV_per_angstrom": 0.108, "dopants": {"Dy": {"effective_coordination_number": 4.79, "oxygen_bond_angstrom": 2.225, "share_of_its_oxygens_on_Si": 0.39, "share_of_its_oxygens_on_Hf": 0.56}, "Sn": {"effective_coordination_number": 5.57, "oxygen_bond_angstrom": 2.057, "share_of_its_oxygens_on_Si": 0.35, "share_of_its_oxygens_on_Hf": 0.53}}, "Si_O_Si_bridges": 41, "oxygens_on_one_Si": 14, "O_O_bonds": 0}, "structure_from_the_learned_potentials": {"cell_angstrom": [10.5, 10.5, 30.0], "elements": "Si Si O O Si O O Si O Si Si Si O O O O Si Si O O O O Si O O O O O Si O Si O O O O O Si O Si O Si O O O O O O O O O Si O Si Si Si Si O Si O O O O O Si Si O O O O O O Si O Hf O Hf O O O O O O O O O Hf O Hf Hf O O O O O O Hf Hf O Hf Hf O O O O O O Hf Hf O Hf Hf Hf O O Hf O Hf O O Hf O Hf O O Hf Hf O Hf O O O O O O Hf O O O O Hf O Hf O O O Dy O O O Sn Dy Sn Sn Sn O O Dy O O O O O O Dy O O", "tags": "0110000100011010001011010101101001010110101110000001011100011110110101012221211111212112122112121111211222211121222122222222121122211122112211111111111111111111111111", "positions_angstrom": [[4.136, 7.156, 6.633], [7.487, 9.397, 12.922], [6.979, 2.282, 10.849], [8.192, 3.64, 8.952], [0.783, 10.255, 6.285], [3.46, 0.611, 9.318], [5.888, 6.121, 8.852], [4.327, 6.112, 11.967], [10.328, 5.417, 8.23], [1.398, 2.364, 6.779], [1.23, 7.497, 6.204], [5.436, 4.947, 14.502], [7.787, 8.855, 11.405], [1.045, 3.868, 6.355], [2.202, 4.366, 10.332], [9.166, 0.664, 9.15], [3.33, 0.616, 7.71], [4.938, 7.411, 9.249], [4.625, 5.917, 18.307], [4.761, 0.127, 7.171], [9.781, 8.93, 18.816], [9.275, 4.669, 13.983], [5.347, 4.935, 7.83], [3.364, 0.325, 12.081], [4.253, 4.158, 8.739], [1.612, 1.895, 15.654], [7.31, 9.97, 7.386], [1.147, 6.649, 10.315], [9.159, 8.027, 11.116], [4.71, 5.647, 6.514], [8.244, 3.151, 10.488], [0.608, 2.029, 8.16], [0.932, 1.259, 5.65], [1.217, 0.976, 10.48], [3.703, 7.352, 8.192], [4.706, 4.683, 11.273], [5.804, 9.42, 7.455], [0.917, 9.589, 16.938], [9.32, 5.217, 12.433], [8.168, 1.87, 7.005], [10.473, 1.553, 9.601], [9.794, 10.191, 6.882], [6.155, 3.645, 13.718], [5.035, 6.093, 13.415], [2.738, 6.092, 12.291], [0.265, 6.257, 5.761], [1.03, 7.616, 7.834], [5.348, 8.243, 6.387], [2.071, 10.156, 7.304], [5.714, 8.797, 8.958], [7.937, 3.423, 7.378], [9.787, 2.592, 10.622], [8.584, 0.428, 7.629], [0.002, 9.054, 13.337], [3.739, 3.907, 10.226], [1.603, 5.493, 11.323], [6.418, 3.913, 7.201], [10.377, 4.962, 6.668], [2.784, 7.264, 5.777], [4.607, 7.268, 10.85], [10.375, 8.93, 11.699], [8.289, 4.405, 11.528], [3.717, 2.425, 10.859], [0.256, 6.779, 8.999], [2.811, 1.017, 10.734], [9.005, 6.742, 12.109], [2.973, 2.084, 7.08], [9.43, 7.574, 9.576], [0.846, 8.879, 5.434], [0.404, 4.883, 12.198], [8.918, 4.305, 6.423], [9.882, 9.282, 17.275], [3.48, 0.361, 24.502], [10.1, 7.358, 23.038], [5.966, 2.109, 22.738], [0.204, 5.678, 19.626], [5.964, 5.608, 22.745], [4.353, 4.585, 15.64], [0.877, 5.6, 17.811], [4.872, 0.623, 20.89], [5.779, 2.365, 19.015], [1.515, 4.722, 15.457], [0.715, 9.107, 22.746], [3.786, 1.707, 17.579], [0.712, 5.609, 22.751], [0.621, 3.256, 14.503], [8.574, 5.725, 19.03], [2.187, 2.11, 24.13], [8.777, 9.126, 20.459], [8.729, 3.858, 24.507], [8.689, 2.114, 22.542], [7.134, 7.84, 20.296], [10.005, 0.32, 20.914], [3.442, 2.116, 22.546], [9.352, 8.001, 16.399], [10.1, 3.859, 23.035], [3.866, 2.309, 19.645], [4.441, 9.26, 18.728], [2.945, 5.067, 17.059], [0.077, 1.944, 19.899], [5.965, 9.108, 22.743], [9.676, 7.154, 20.911], [7.18, 4.056, 20.77], [3.441, 9.107, 22.549], [3.478, 3.858, 24.504], [8.687, 5.608, 22.55], [2.186, 5.607, 24.135], [5.451, 9.195, 20.332], [4.47, 3.844, 20.92], [7.754, 5.946, 20.777], [2.186, 9.107, 24.133], [1.917, 0.828, 17.286], [8.729, 0.361, 24.497], [8.727, 7.358, 24.508], [7.435, 9.107, 24.131], [1.701, 2.454, 13.132], [10.103, 0.359, 23.03], [6.287, 3.857, 24.556], [3.437, 5.608, 22.548], [7.437, 2.11, 24.127], [3.477, 7.358, 24.503], [4.853, 0.359, 23.032], [6.29, 0.36, 24.556], [1.037, 3.857, 24.562], [3.742, 5.634, 20.23], [7.435, 5.607, 24.133], [10.492, 3.862, 20.603], [6.95, 2.064, 20.49], [1.04, 0.36, 24.556], [1.037, 7.361, 24.566], [6.287, 7.359, 24.559], [1.997, 1.346, 19.424], [6.77, 8.34, 13.939], [1.939, 6.32, 20.241], [4.849, 3.858, 23.031], [8.689, 9.105, 22.548], [8.347, 3.948, 16.934], [6.782, 5.38, 15.34], [0.715, 2.11, 22.743], [4.85, 7.356, 23.032], [7.227, 10.39, 20.263], [7.504, 8.806, 15.712], [8.561, 2.027, 19.23], [2.968, 4.013, 18.845], [3.287, 10.323, 15.844], [5.521, 1.862, 12.337], [4.351, 1.712, 14.297], [2.791, 6.966, 16.464], [0.096, 1.724, 17.849], [8.671, 1.925, 17.17], [4.429, 8.348, 16.874], [2.555, 0.816, 13.992], [7.805, 3.611, 14.983], [5.003, 1.157, 16.086], [6.806, 2.089, 16.118], [9.355, 2.297, 15.146], [0.702, 6.79, 15.822], [6.726, 0.281, 12.964], [4.746, 7.295, 20.924], [8.706, 10.365, 16.821], [6.549, 7.534, 16.86], [0.422, 7.645, 13.947], [8.935, 9.483, 13.802], [6.824, 5.512, 17.585], [0.97, 10.216, 13.805], [5.946, 9.94, 16.198]]}, "structure_after_r2SCAN": {"cell_angstrom": [10.5, 10.5, 30.0], "elements": "Si Si O O Si O O Si O Si Si Si O O O O Si Si O O O O Si O O O O O Si O Si O O O O O Si O Si O Si O O O O O O O O O Si O Si Si Si Si O Si O O O O O Si Si O O O O O O Si O Hf O Hf O O O O O O O O O Hf O Hf Hf O O O O O O Hf Hf O Hf Hf O O O O O O Hf Hf O Hf Hf Hf O O Hf O Hf O O Hf O Hf O O Hf Hf O Hf O O O O O O Hf O O O O Hf O Hf O O O Dy O O O Sn Dy Sn Sn Sn O O Dy O O O O O O Dy O O", "tags": "0110000100011010001011010101101001010110101110000001011100011110110101012221211111212112122112121111211222211121222122222222121122211122112211111111111111111111111111", "positions_angstrom": [[4.136, 7.156, 6.633], [7.441, 9.434, 12.832], [7.046, 2.365, 10.93], [8.192, 3.64, 8.952], [0.783, 10.255, 6.285], [3.46, 0.611, 9.318], [5.888, 6.121, 8.852], [4.309, 6.16, 11.957], [10.328, 5.417, 8.23], [1.398, 2.364, 6.779], [1.23, 7.497, 6.204], [5.397, 5.052, 14.475], [7.744, 8.872, 11.321], [1.045, 3.868, 6.355], [2.198, 4.373, 10.339], [9.166, 0.664, 9.15], [3.33, 0.616, 7.71], [4.938, 7.411, 9.249], [4.528, 6.299, 18.149], [4.761, 0.127, 7.171], [9.767, 9.216, 18.704], [9.221, 4.936, 13.969], [5.347, 4.935, 7.83], [3.352, 0.379, 12.096], [4.253, 4.158, 8.739], [1.614, 2.137, 15.584], [7.31, 9.97, 7.386], [1.111, 6.643, 10.336], [9.177, 8.158, 11.033], [4.71, 5.647, 6.514], [8.286, 3.227, 10.502], [0.608, 2.029, 8.16], [0.932, 1.259, 5.65], [1.229, 1.022, 10.476], [3.703, 7.352, 8.192], [4.687, 4.722, 11.277], [5.804, 9.42, 7.455], [0.925, 9.866, 16.845], [9.332, 5.367, 12.402], [8.168, 1.87, 7.005], [10.471, 1.564, 9.602], [9.794, 10.191, 6.882], [6.158, 3.786, 13.675], [5.028, 6.206, 13.388], [2.725, 6.116, 12.29], [0.265, 6.257, 5.761], [1.03, 7.616, 7.834], [5.348, 8.243, 6.387], [2.071, 10.156, 7.304], [5.714, 8.797, 8.958], [7.937, 3.423, 7.378], [9.811, 2.633, 10.613], [8.584, 0.428, 7.629], [-0.013, 9.383, 13.179], [3.739, 3.93, 10.226], [1.602, 5.494, 11.333], [6.418, 3.913, 7.201], [10.377, 4.962, 6.668], [2.784, 7.264, 5.777], [4.58, 7.304, 10.836], [10.331, 9.177, 11.543], [8.351, 4.55, 11.455], [3.757, 2.438, 10.82], [0.256, 6.779, 8.999], [2.821, 1.044, 10.73], [9.15, 6.901, 12.073], [2.973, 2.084, 7.08], [9.442, 7.623, 9.521], [0.846, 8.879, 5.434], [0.408, 4.908, 12.248], [8.918, 4.305, 6.423], [9.896, 9.53, 17.156], [3.393, 0.791, 24.337], [10.013, 7.788, 22.874], [5.879, 2.539, 22.573], [0.148, 6.083, 19.446], [5.876, 6.038, 22.581], [4.277, 4.697, 15.57], [0.828, 5.913, 17.649], [4.766, 1.031, 20.722], [5.767, 2.847, 18.878], [1.463, 4.946, 15.325], [0.628, 9.537, 22.581], [3.811, 1.945, 17.512], [0.625, 6.039, 22.587], [0.649, 3.458, 14.359], [8.557, 6.157, 18.856], [2.1, 2.54, 23.965], [8.717, 9.581, 20.293], [8.641, 4.288, 24.342], [8.602, 2.544, 22.378], [7.066, 8.296, 20.119], [9.956, 0.73, 20.759], [3.355, 2.546, 22.381], [9.402, 8.236, 16.283], [10.012, 4.289, 22.87], [3.849, 2.674, 19.547], [4.422, 9.626, 18.553], [2.86, 5.317, 16.923], [0.089, 2.347, 19.781], [5.878, 9.538, 22.578], [9.602, 7.581, 20.766], [7.115, 4.56, 20.488], [3.353, 9.537, 22.385], [3.391, 4.288, 24.34], [8.599, 6.038, 22.385], [2.099, 6.037, 23.97], [5.389, 9.614, 20.177], [4.423, 4.26, 20.776], [7.725, 6.44, 20.598], [2.098, 9.537, 23.969], [1.929, 1.083, 17.226], [8.641, 0.791, 24.332], [8.64, 7.788, 24.344], [7.348, 9.537, 23.966], [1.867, 2.701, 13.072], [10.016, 0.789, 22.865], [6.2, 4.287, 24.391], [3.35, 6.038, 22.384], [7.35, 2.54, 23.962], [3.39, 7.788, 24.338], [4.766, 0.789, 22.867], [6.202, 0.79, 24.391], [0.95, 4.287, 24.397], [3.67, 6.042, 20.079], [7.348, 6.037, 23.968], [10.451, 4.283, 20.444], [6.965, 2.542, 20.33], [0.953, 0.79, 24.392], [0.95, 7.791, 24.401], [6.2, 7.789, 24.394], [1.983, 1.712, 19.339], [6.836, 8.348, 13.891], [1.881, 6.751, 20.046], [4.762, 4.288, 22.866], [8.602, 9.535, 22.383], [8.351, 4.142, 16.864], [6.705, 5.504, 15.346], [0.628, 2.54, 22.578], [4.762, 7.786, 22.868], [7.158, 10.839, 20.096], [7.508, 8.934, 15.649], [8.57, 2.411, 19.109], [2.903, 4.351, 18.733], [3.266, 10.533, 15.784], [5.511, 1.959, 12.335], [4.376, 1.873, 14.27], [2.765, 7.194, 16.259], [0.098, 1.983, 17.757], [8.693, 2.13, 17.055], [4.463, 8.44, 16.838], [2.561, 1.004, 13.963], [7.798, 3.805, 14.93], [5.018, 1.294, 16.048], [6.819, 2.238, 16.051], [9.36, 2.514, 15.029], [0.697, 7.036, 15.607], [6.569, 0.249, 12.866], [4.68, 7.706, 20.756], [8.698, 10.587, 16.711], [6.602, 7.666, 16.828], [0.576, 8.039, 13.792], [8.897, 9.67, 13.654], [6.78, 5.615, 17.581], [0.82, 10.666, 13.622], [5.934, 10.059, 16.077]]}, "notes_on_the_results": {"known_limit": "Where our DFT code holds a lanthanide's 4f shell in the core, it uses pslibrary's PAW files with an added f projector. That projector was set by agreement with VASP, so a repeat in VASP isn't wholly independent. "}, "run_times": ["melt and quench of 2 cells with the learned potential PET-MAD, 64 runs (166 atoms): 2,540 to 7,335 s each on 4 vCPUs (AMD EPYC, Intel Xeon).", "r²SCAN relaxation in our DFT code, 127 runs (166 atoms): 110 to 2,167 s each on 16 vCPUs (AMD EPYC, Intel Xeon).", "HSE06 single point in our DFT code, 3 runs (166 atoms): 571 to 743 s each on 16 vCPUs (AMD EPYC)."]}